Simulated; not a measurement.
{"formula": "CaAgSbTe3", "space_group": "P2_1/m", "property": "point defect", "of": {"defect": "interstitial H"}, "method": {"name": "HSE06 supercell at one k-point, with the atoms held where r²SCAN+rVV10 left them after a search in PBEsol, and corrected for its size", "program": "VASP 6.6.1, with our DFT code for the band gap and the permittivities, and pydefect 0.10.1 for the correction", "known_error": "Hydrogen's levels were 0.09 eV from measured ones on average in eight semiconductors."}, "notes": ["Charges from +1 to −1 were calculated, in a supercell of 48 atoms whose images lie 11.6 Å apart. There, at one mean-value k-point, away from Γ, VASP relaxed eleven defect structures with PBEsol, and then, with r²SCAN+rVV10, the best at each charge that the defect held. A relaxation stops, often at its first step in the second functional, once it is predicted to gain under 4 meV more in the first or 8 meV in the second, and that gain is counted. One that runs out of steps may have up to 50 meV left. The size correction (after Kumagai and Oba) uses a static permittivity of 28 to 100 by axis.", "Only its likeliest places were calculated, so a lower one may have been missed. Only the nearest neighbours are listed, so longer bonds may be left out.", "The remaining notes are on the crystal's structure and ground state.", "r²SCAN+rVV10 puts Cu's and Ag's filled d levels too high, so such a compound's gap is typically 0.6 to 1.1 eV too narrow, and can close.", "With spin–orbit coupling a gap in r²SCAN+rVV10 is usually too narrow, so it needn't be nearer the real one than the gap without."], "structure": {"cell": {"a": 8.771, "b": 4.334, "c": 9.632, "beta": 102}, "sites": [["Ag", "2e", 0.0758, 0.25, 0.0797], ["Ca", "2e", 0.1802, 0.25, 0.7575], ["Sb", "2e", 0.6698, 0.25, 0.6532], ["Te", "2e", 0.0972, 0.25, 0.3831], ["Te", "2e", 0.5792, 0.25, 0.3379], ["Te", "2e", 0.7372, 0.25, 0.9901]], "relaxed_in": "r²SCAN+rVV10", "starting_structure": "a calculated one from the Alexandria database"}, "values": {"host_band_gap_eV": 1.22, "stable_charges": [1, -1], "transition_levels": [{"charges": "+1/-1", "above_valence_band_eV": 0.74, "below_conduction_band_eV": 0.48}]}, "ground_state": {"method": "r²SCAN+rVV10", "program": "our DFT code", "energy_above_hull_meV_per_atom": 73, "magnetic_order": "none"}, "notes_on_the_results": {"notes": ["VASP then ran HSE06 on two of the defect's structures and on the perfect cell, with the atoms held. Those are the states that were stable in r²SCAN or might become so, and the hybrid hasn't tested any other charge. The valence-band top is the perfect cell's highest level, moved by r²SCAN's step from its k-point to the true top, and the gap of 1.2 eV is HSE06's by our DFT code. These values leave out spin–orbit coupling, which narrows the ground state's gap by 0.22 eV.", "As the Fermi level rises through the gap, the defect's charge goes from +1 to −1. (+1/−1) lies 0.74 eV above the valence-band top and 0.48 eV below the conduction-band bottom. It takes more than one electron at once (negative U), and there the charge 0 lies 0.48 eV higher by a hydrogen-like estimate.", "Counting from the valence-band top, the study from r²SCAN+rVV10's energies, in the same gap, has (+1/−1) at 0.70 eV.", "At a charge of +1, it has 1 Te at 1.66 Å. At a charge of −1, it has 1 Sb at 1.82 Å and 1 Ca at 2.28 Å, and one Sb atom has moved 0.7 Å towards it."]}, "run_times": {"this_property": ["Our DFT code, r²SCAN single point, 2 runs (12 atoms): 12 s (30 k-points) and 23 s (120 k-points) on 4 vCPUs (AMD EPYC).", "Our DFT code, r²SCAN single point with band energies (12 atoms, 72 k-points, bands at 92 k-points): 21 s on 16 vCPUs (AMD EPYC).", "Our DFT code, r²SCAN single point with band energies, 3 runs (12 atoms): from 26 s (72 k-points, bands at 21 k-points) to 33 s (70 k-points, bands at 4 k-points) on 4 vCPUs, summing to 88 s.", "Our DFT code, HSE06 single point with band energies (12 atoms, 48 k-points, bands at 4 k-points): 3.1 min on 16 vCPUs (AMD EPYC).", "Our DFT code, HSE06 single point (12 atoms, 48 k-points): 1.9 min on 16 vCPUs (AMD EPYC).", "Our DFT code, r²SCAN DFPT Γ-point phonons, permittivity and Born charges with their ground state (12 atoms, 72 k-points, 216-point k-mesh for the density and further k-points of its own for the field's response): 8.4 min on 16 vCPUs (Intel Xeon).", "pydefect, finite-size charge corrections, 13 runs: 2 to 3 s each on 4 vCPUs, summing to 31 s.", "Its runs, timed or not, include those on the perfect crystal, and the semilocal search for the defect's structures."]}}